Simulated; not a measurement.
{"formula": "CaNi(CO3)2", "space_group": "R-3", "property": "surface energy and band edges", "of": {"face": "(0 1 -1 2)", "termination": "C, with O at 0.10 Å beneath it as cut"}, "method": {"name": "r²SCAN+U (U = 2.4 eV on Ni) on a slab, with HSE06 for the band edges that are marked so", "program": "dft", "known_error": "Magnets with a gap are untested, and on ten faces of other crystals ionisation energies were on average 0.8 eV too low in r²SCAN and 0.4 eV off in HSE06, and up to 1.7 and 1.1 too low. No slab in those tests had a U."}, "notes": ["The slab was started in the crystal's magnetic order, and no other was tried at the face.", "The band edges are the crystal's own, and leave out the face's states in the gap.", "The moments are sizes, for each element's outermost atoms, however deep those lie. Each is within a sphere whose radius is about 0.4 of its atom's shortest bond, so a change in that bond at the face changes the value by that alone.", "The cut parts a slightly buckled plane of atoms, and a face that ends in the whole plane can have very different values.", "The cut breaks 7.0 Ca–O (2.36 Å) and 7.0 C–O (1.29 Å) bonds per nm², for the two new faces together.", "With a U, the d or f electrons at a face may have several states, and no other was sought.", "The slab is bare and stoichiometric. A learned potential (PET-OMat) chose its cut and starting positions, from which r²SCAN+U relaxed it, with its middle held. A reconstruction may have been missed.", "The remaining notes are on the crystal's structure and ground state.", "In our tests on oxides of divalent Mn or Ni, the gap in r²SCAN with a U was mostly too narrow, by up to 1.8 eV.", "r²SCAN+U can choose the wrong magnetic order, or give one to a crystal that really has none."], "caution": "Some of these results are doubtful; see the notes after them.", "structure": {"cell": {"a": 4.787, "c": 15.904}, "sites": [["Ca", "3a", 0, 0, 0], ["Ni", "3b", 0, 0, 0.5], ["C", "6c", 0, 0, 0.2412], ["O", "18f", 0.0294, 0.282, 0.2428]], "relaxed_in": "r²SCAN+U (U = 2.4 eV on Ni)", "starting_structure": "a calculated one from the Alexandria database", "slab": {"atoms": 50, "thickness_A": 18.4, "surface_cell": {"a": 4.79, "b": 5.98, "gamma": 90.0}}}, "values": {"surface_energy_J_per_m2": 0.77, "ionisation_energy_eV": 7.39, "electron_affinity_eV": 3.47, "ionisation_energy_hse06_eV": 8.27, "electron_affinity_hse06_eV": 3.01, "gap_at_face_eV": 3.49, "filled_surface_states_above_valence_top_eV": 0.3, "empty_surface_states_below_conduction_bottom_eV": 0.13, "tensile_surface_stress_averaged_over_directions_N_per_m": 0.6, "outer_atoms_move_out_from_slab_middle_A": {"C": -0.58}, "moment_within_spheres_of_topmost_atoms_μB": {"Ni": 1.71}, "their_moment_within_spheres_in_the_crystal_μB": {"Ni": 1.73}}, "ground_state": {"method": "r²SCAN+U", "program": "dft", "energy_above_hull_meV_per_atom": 3, "magnetic_order": "ferromagnetic", "kind_of_order_is_decided_in_this_method": false}, "notes_on_the_results": {"notes": ["Relaxing forms new C–O bonds of 1.30 Å in place of severed ones.", "It moves O atoms by up to 1.1 Å, so the values are of a face that has rearranged, and may no longer end as it was cut.", "The remaining notes are on the crystal's structure and ground state.", "The magnetic order is undecided, since the lowest states are too close to rank with confidence.", "The gap depends on the order: in r²SCAN+U and on the same k-points, another state, with opposed spins and no net moment, has a gap that is 0.10 eV wider."]}, "run_times": {"this_property": ["The learned potential PET-OMat, first guess at the structure, which DFT may not use (10 atoms): 6 s on 4 vCPUs (AMD EPYC).", "The learned potential PET-OMat, screening and relaxations of candidate slabs, 4 runs: from 94 s (at most 96 atoms, 1 face) to 6.2 min (at most 96 atoms, 12 faces) on 16 vCPUs (AMD EPYC), summing to 15 min.", "r²SCAN+U relaxation in a fixed cell (40 atoms, 12 k-points, spin-polarised, cell with vacuum, 5 steps): 24 s on 16 vCPUs (AMD EPYC).", "r²SCAN+U single point (40 atoms, 15 k-points, spin-polarised, cell with vacuum): 4 s on one H100 GPU.", "r²SCAN+U single point (10 atoms, 135 k-points, spin-polarised): 8 s on 4 vCPUs (AMD EPYC 9R45).", "r²SCAN+U relaxation in a fixed cell, 5 runs (spin-polarised, cell with vacuum): from 26 s (30 atoms, 12 k-points, 7 steps) to 58 s (60 atoms, 12 k-points, 5 steps) on 16 vCPUs, summing to 4.0 min.", "r²SCAN+U single point, 9 runs (spin-polarised): from 10 s (20 atoms, 75 k-points) to 54 s (60 atoms, 15 k-points, cell with vacuum) on 16 vCPUs (AMD EPYC), summing to 4.5 min.", "r²SCAN+U single point (10 atoms, 140 k-points, spin-polarised): 16 s on 4 vCPUs (AMD EPYC).", "r²SCAN+U single point with band energies, 3 runs (spin-polarised, cell with vacuum): from 98 s (50 atoms, 20 k-points, bands at 38 k-points) to 1.7 min (60 atoms, 15 k-points, bands at 29 k-points) on 16 vCPUs (AMD EPYC), summing to 4.9 min.", "r²SCAN+U single point with band energies, 2 runs (10 atoms, bands at 1 k-point, spin-polarised): 7 s (4×4×4 k-mesh) and 8 s (81 k-points) on 4 vCPUs.", "HSE06 single point with band energies (10 atoms, 4×4×4 k-mesh, bands at 1 k-point, spin-polarised): 18 s on 16 vCPUs (AMD EPYC).", "HSE06 single point, 3 runs (spin-polarised, cell with vacuum): from 69 s (30 atoms, 9 k-points) to 2.1 min (40 atoms, 6 k-points) on 16 vCPUs (AMD EPYC), summing to 5.1 min.", "Together these used 9.2 vCPU-hours and 4 s of an H100.", "These runs were for 3 cuts of its faces together."]}}